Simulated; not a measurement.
{"series": "Fluorite oxides with 4 Ti on cation sites, in a cell of 32 formula units, as a (111) film at -2% strain", "what_changes": "the host", "about": "These values are gathered from the members' own records, and the series may have further members that aren't given here. A pair of members is compared in the methods that have both. The methods disagree on it if two put it in opposite orders, each by more than any stated margin, and it's otherwise too close to tell if one is within that margin. Signs are counted likewise. A percentage is null where the mean size is within the margin. Agreement between methods doesn't show that they're right.", "quantities": [{"quantity": "the monoclinic (P2₁/c) phase's energy over that of the polar phase in the film's named orientation, in meV per formula unit"}, {"quantity": "the tetragonal (P4₂/nmc) phase's energy over that of the polar phase in the film's named orientation, in meV per formula unit"}, {"quantity": "the best-oriented polar phase's energy over that of the polar phase in the film's named orientation, in meV per formula unit"}, {"quantity": "the polar phase's gap, in eV", "methods_and_checks": ["DFT, from structures that the learned potential PET-MAD proposed. Each semilocal functional has its own relaxations, and any other method is a single point on those of r²SCAN+rVV10. A film is a bulk cell, strained from its own composition's stress-free polar phase. The gap counts a defect's level. The nearest checks against measurements follow. The HSE06 gap, against a film of Hf0.5Zr0.5O2: 6% too high on 1 value (mark 10%). This met our marks."], "members": [{"member": "Hf0.5Zr0.5O2"}, {"member": "HfO2"}, {"member": "ZrO2"}], "agreement": {"margin": 0.03, "all methods": {"on_each_member's_sign": {"agree": 3, "disagree": 0}, "on_each_pair's_order": {"agree": 0, "disagree": 0, "too_close_to_tell": 3}}}}, {"quantity": "the barrier to uniform reversal by the tetragonal structure, in meV per formula unit"}, {"quantity": "the barrier to uniform reversal across the cation planes, in meV per formula unit"}, {"quantity": "the barrier on the lowest free path found, in meV per formula unit"}, {"quantity": "the polarisation that reverses by the tetragonal structure, in μC/cm²", "methods_and_checks": ["DFT, from structures that the learned potential PET-MAD proposed. Each semilocal functional has its own relaxations, and any other method is a single point on those of r²SCAN+rVV10. A film is a bulk cell, strained from its own composition's stress-free polar phase. The nearest checks against measurements follow, for r²SCAN+rVV10. The polarisation by the tetragonal route, against spontaneous ones inferred from Y-doped HfO2 films: 12% off on 3 values (mark 20%). This met our marks. That polarisation, against √3 times the remanent one of (111) HfO2 films with Ce, Y or Zr: 2.1 times as large on 5 values (mark 20%); the changes are 46% off; 2 of 2 go the right way. This missed our marks. A remanent value counts only the part of a film that is polar and switches."], "members": [{"member": "Hf0.5Zr0.5O2"}, {"member": "HfO2"}, {"member": "ZrO2"}], "agreement": {"margin": 0.3, "all methods": {"on_each_member's_sign": {"agree": 3, "disagree": 0}, "on_each_pair's_order": {"agree": 1, "disagree": 0, "too_close_to_tell": 2}}}}, {"quantity": "the polarisation that reverses across the cation planes, in μC/cm²", "methods_and_checks": ["DFT, from structures that the learned potential PET-MAD proposed. Each semilocal functional has its own relaxations, and any other method is a single point on those of r²SCAN+rVV10. A film is a bulk cell, strained from its own composition's stress-free polar phase. The nearest checks against measurements follow, for r²SCAN+rVV10. The polarisation by the tetragonal route, against spontaneous ones inferred from Y-doped HfO2 films: 12% off on 3 values (mark 20%). This met our marks. That polarisation, against √3 times the remanent one of (111) HfO2 films with Ce, Y or Zr: 2.1 times as large on 5 values (mark 20%); the changes are 46% off; 2 of 2 go the right way. This missed our marks. A remanent value counts only the part of a film that is polar and switches."], "members": [{"member": "Hf0.5Zr0.5O2"}, {"member": "HfO2"}, {"member": "ZrO2"}], "agreement": {"margin": 0.3, "all methods": {"on_each_member's_sign": {"agree": 3, "disagree": 0}, "on_each_pair's_order": {"agree": 0, "disagree": 0, "too_close_to_tell": 3}}}}]}